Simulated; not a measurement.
{"material": "amorphous Si₆₉Ge₃₁ oxide", "family": "silicate glasses and oxynitrides", "design": {"base": "Si", "second": "Ge", "second_percent": 31, "third": null, "third_percent": 0, "fourth": null, "fourth_percent": 0, "nitrogen": 0}, "nominal_atomic_percent": {"Ge": 10.33, "O": 66.67, "Si": 23.0}, "method": "One cell of this glass, which learned potentials quenched from the melt and DFT then relaxed. One cell's values scatter about the glass's. Springs kept the hot anions from pairing. So fast a quench leaves more disorder than a real glass has, and the composition may really crystallise or unmix. VASP then calculated the cells in r²SCAN+rVV10 at one k-point, without spin. A cell counts as relaxed if no force is over 0.15 eV/Å. A learned potential proposes how the ions follow a strain or a field, and directions in which it slides are pinned. That can leave one cell's modulus a fifth too high. The moduli are Voigt's averages, an upper bound. Neighbours are counted within 1.32 times the cation's usual distance to its three nearest anions, and their means are over the cations. The mean bond length averages each kind of bond's median. The formation energy is from the elements' crystals and molecules, whose runs had their own cutoff and k-meshes, with no correction. The electrons' responses are plain r²SCAN's. The spectrum is of independent electrons on a finer mesh, with the empty bands raised by HSE06's shift. Tauc's line is fitted where α is 30,000 to 100,000 per cm, and no gap is given where it ends well below the cells' lowest transitions. The index is at 633 nm, from ε∞ in a finite field, with that spectrum's dispersion.", "check_against_measurements": {"summary": "Against measurements on dense films and bulk glasses of oxides and oxynitrides, this method's mean error, and its root-mean-square error in a change, were: density 1% low and 5% (45 cases); Young's modulus 18% low and 21% (29 cases); index 1% high and 3% (34 cases); dielectric constant κ 3% low and 37% (76 cases); Tauc gap 13% low and 23% (31 cases, and 1 with no value). Over amorphous materials of all sorts, they were 1% high and 2% for 50 bond lengths, and 1% high and 13% for 53 coordination numbers. No formation energy or thermal conductivity was compared.", "properties": {"density": {"bar": "met", "least_change_taken_as_resolved": "12%"}, "Young's modulus": {"bar": "missed, with an error in a change of 21% (23% among films), against a bar of 11% and 64% for predicting no change", "least_change_taken_as_resolved": "26%"}, "refractive index": {"bar": "missed, with an error in a change of 4.1% among films, against a bar of 3.5% and 19% for predicting no change", "least_change_taken_as_resolved": "7%"}, "dielectric constant κ": {"bar": "missed, with an error in a change of 37% (45% among films), against a bar of 15% and 90% for predicting no change", "least_change_taken_as_resolved": "45%"}, "Tauc gap": {"bar": "missed, with an error in a change of 23%, against a bar of 9% and 39% for predicting no change", "least_change_taken_as_resolved": "26%"}, "mean bond length": {"bar": "missed, with an error in a change of 2.7% among films, against a bar of 2% and 22% for predicting no change", "least_change_taken_as_resolved": "4%"}, "mean coordination number": {"bar": "missed, with an error in a change of 13% (15% among films), against a bar of 10% and 69% for predicting no change", "least_change_taken_as_resolved": "17%"}}}, "atoms_in_the_cell": {"Ge": 10, "O": 66, "Si": 23}, "density_g_per_cm3": 2.566, "youngs_modulus_gpa": 53.291, "mean_coordination": 4.0, "mean_bond_length_angstrom": 1.659, "formation_energy_ev_per_atom": -2.574, "static_dielectric_constant": 4.046, "refractive_index": 1.49, "tauc_gap_ev": 5.784, "bulk_modulus_gpa": 36.98, "shear_modulus_gpa": 21.15, "electronic_dielectric_constant": 2.194, "hse06_gap_between_levels_at_gamma_ev": 6.049, "failures": [], "structure_from_the_learned_potential": {"cubic_cell_side_angstrom": 11.658, "positions_angstrom": {"Ge": [[7.571, 1.171, 5.532], [3.434, 3.394, 1.29], [8.389, 2.405, 11.507], [6.979, 6.088, 8.47], [9.807, 4.95, 7.944], [10.326, 2.518, 6.326], [5.577, 4.217, 10.797], [2.394, 5.763, 3.398], [7.536, 9.181, 8.715], [10.169, 9.466, 7.692]], "O": [[10.133, 5.664, 9.472], [5.721, 2.105, 8.408], [8.254, 6.35, 5.269], [10.75, 8.876, 9.229], [7.225, 10.89, 0.881], [5.997, 1.894, 5.781], [9.357, 8.302, 6.684], [4.037, 3.065, 4.425], [5.802, 5.158, 4.719], [9.387, 11.211, 2.221], [11.434, 5.452, 11.59], [7.557, 9.507, 3.101], [5.184, 8.779, 2.346], [9.994, 6.659, 2.278], [3.579, 0.763, 9.397], [8.684, 1.997, 6.585], [8.226, 1.26, 3.93], [4.25, 3.661, 9.814], [11.396, 1.251, 5.669], [3.544, 1.7, 6.998], [6.09, 5.642, 9.916], [2.495, 2.82, 11.591], [4.836, 4.333, 0.747], [7.843, 7.502, 9.06], [8.056, 4.794, 7.955], [2.471, 4.475, 2.247], [0.73, 9.247, 11.323], [5.529, 11.288, 8.058], [10.772, 3.45, 4.852], [10.439, 5.923, 6.642], [3.107, 5.388, 4.965], [0.95, 7.187, 9.743], [11.442, 10.287, 6.872], [8.782, 10.34, 8.241], [8.408, 0.801, 10.753], [7.321, 7.099, 2.128], [3.148, 9.53, 3.952], [5.834, 0.48, 10.595], [3.571, 1.921, 2.222], [8.96, 8.786, 1.022], [10.592, 7.616, 4.55], [10.786, 1.539, 3.016], [6.443, 9.097, 7.352], [3.322, 7.117, 2.892], [8.841, 6.158, 0.088], [1.73, 6.97, 0.54], [1.362, 0.46, 7.956], [7.322, 11.178, 5.989], [2.328, 10.387, 6.26], [10.624, 3.409, 7.791], [1.97, 2.785, 8.945], [6.873, 3.104, 11.05], [1.552, 9.599, 8.728], [2.091, 5.048, 10.328], [6.197, 7.707, 4.525], [8.642, 2.092, 1.541], [2.702, 9.226, 1.431], [9.574, 3.61, 11.065], [7.133, 9.94, 10.217], [3.275, 0.458, 4.401], [0.31, 8.39, 2.256], [4.693, 4.0, 6.739], [1.509, 2.321, 3.921], [6.153, 6.46, 6.964], [0.695, 6.07, 3.509], [4.862, 10.423, 5.643]], "Si": [[7.197, 11.355, 10.994], [2.674, 3.571, 10.168], [0.609, 8.762, 9.763], [5.179, 0.749, 9.158], [8.767, 7.181, 1.361], [2.585, 1.432, 8.297], [6.544, 8.236, 3.037], [1.336, 8.493, 0.979], [6.027, 10.526, 6.722], [4.41, 4.442, 5.194], [6.624, 6.404, 5.402], [9.943, 5.195, 11.009], [8.31, 10.09, 1.787], [11.611, 2.14, 4.269], [5.025, 2.432, 6.974], [9.664, 7.03, 5.737], [1.276, 10.584, 7.451], [3.382, 10.651, 5.069], [11.259, 7.196, 3.128], [9.253, 1.111, 2.678], [3.087, 1.926, 3.777], [3.605, 8.68, 2.668], [1.111, 6.132, 10.96]]}}, "structure_relaxed_by_dft": {"cubic_cell_side_angstrom": 11.626, "positions_angstrom": {"Ge": [[7.559, 1.168, 5.519], [3.418, 3.375, 1.277], [8.377, 2.384, 11.455], [6.963, 6.066, 8.447], [9.789, 4.94, 7.929], [10.314, 2.514, 6.321], [5.56, 4.195, 10.759], [2.393, 5.753, 3.38], [7.514, 9.148, 8.703], [10.12, 9.451, 7.664]], "O": [[10.106, 5.67, 9.451], [5.717, 2.091, 8.387], [8.229, 6.329, 5.242], [10.693, 8.861, 9.207], [7.209, 10.862, 0.899], [5.986, 1.899, 5.759], [9.299, 8.288, 6.663], [4.031, 3.057, 4.409], [5.792, 5.137, 4.695], [9.388, 11.175, 2.219], [11.404, 5.435, 11.571], [7.562, 9.477, 3.117], [5.181, 8.786, 2.336], [9.963, 6.635, 2.277], [3.561, 0.767, 9.369], [8.669, 1.998, 6.575], [8.207, 1.255, 3.915], [4.236, 3.632, 9.774], [11.375, 1.244, 5.653], [3.532, 1.698, 6.972], [6.06, 5.631, 9.888], [2.473, 2.801, 11.549], [4.829, 4.308, 0.746], [7.842, 7.47, 9.042], [8.036, 4.763, 7.933], [2.455, 4.466, 2.225], [0.702, 9.236, 11.297], [5.516, 11.242, 8.043], [10.757, 3.456, 4.848], [10.415, 5.919, 6.627], [3.099, 5.383, 4.95], [0.934, 7.172, 9.722], [11.402, 10.252, 6.831], [8.742, 10.335, 8.226], [8.389, 0.779, 10.707], [7.29, 7.077, 2.132], [3.129, 9.481, 3.95], [5.81, 0.468, 10.581], [3.578, 1.903, 2.207], [8.936, 8.755, 1.019], [10.562, 7.615, 4.542], [10.763, 1.551, 3.004], [6.426, 9.051, 7.332], [3.34, 7.092, 2.86], [8.803, 6.123, 0.094], [1.722, 6.969, 0.552], [1.339, 0.463, 7.929], [7.317, 11.143, 5.982], [2.333, 10.357, 6.253], [10.62, 3.4, 7.79], [1.947, 2.791, 8.903], [6.861, 3.087, 11.003], [1.528, 9.578, 8.704], [2.104, 5.048, 10.317], [6.163, 7.696, 4.521], [8.618, 2.08, 1.524], [2.694, 9.221, 1.425], [9.562, 3.59, 11.013], [7.107, 9.89, 10.212], [3.268, 0.448, 4.388], [0.3, 8.389, 2.26], [4.679, 3.996, 6.727], [1.516, 2.322, 3.907], [6.131, 6.433, 6.944], [0.696, 6.065, 3.497], [4.862, 10.394, 5.619]], "Si": [[7.175, 11.312, 10.975], [2.659, 3.563, 10.13], [0.584, 8.745, 9.74], [5.165, 0.74, 9.14], [8.734, 7.152, 1.359], [2.564, 1.434, 8.268], [6.527, 8.223, 3.037], [1.322, 8.494, 0.982], [6.02, 10.484, 6.706], [4.399, 4.433, 5.18], [6.603, 6.387, 5.383], [9.917, 5.177, 10.982], [8.303, 10.061, 1.794], [11.589, 2.144, 4.256], [5.015, 2.427, 6.957], [9.63, 7.018, 5.719], [1.26, 10.556, 7.423], [3.378, 10.612, 5.055], [11.223, 7.187, 3.123], [9.237, 1.109, 2.665], [3.088, 1.914, 3.761], [3.602, 8.663, 2.651], [1.11, 6.123, 10.941]]}}, "run_times": ["melt and quench on the learned potential PET-MAD-S 1.6, 2 runs (99 atoms): 3,506 to 3,688 s each on 4 vCPUs (Intel Xeon).", "r²SCAN+rVV10 relaxation in VASP, 6 runs (99 to 102 atoms): 552 to 1,271 s each on 16 vCPUs (AMD EPYC, Intel Xeon).", "r²SCAN response to a field in VASP, 4 runs (99 to 102 atoms): 1,110 to 2,840 s each on 16 vCPUs (AMD EPYC, Intel Xeon).", "r²SCAN response to a field in VASP (again, by damped steps, as the Born charges had missed their sum rule), 3 runs (99 atoms): 1,234 to 3,696 s each on 16 vCPUs (AMD EPYC).", "r²SCAN+rVV10 force constants in VASP, 4 runs (99 to 102 atoms): 1,093 to 1,314 s each on 16 vCPUs (AMD EPYC, Intel Xeon).", "r²SCAN+rVV10 elastic constants in VASP, 5 runs (99 to 102 atoms): 1,538 to 2,593 s each on 16 vCPUs (AMD EPYC, Intel Xeon).", "HSE06 levels in VASP, 4 runs (99 to 102 atoms): 191 to 420 s each on 16 vCPUs (AMD EPYC, Intel Xeon).", "r²SCAN optical spectrum in VASP, 4 runs (99 to 102 atoms): 524 to 1,480 s each on 16 vCPUs (AMD EPYC, Intel Xeon).", "melt and quench on the learned potential PET-MAD-S 1.6 (with VASP's single points, to correct its pressure), 4 runs (99 to 102 atoms): 5,595 to 6,265 s each on 4 vCPUs (AMD EPYC).", "r²SCAN+rVV10 elastic constants in VASP, with no result: 1,798 s on 16 vCPUs (AMD EPYC)."]}